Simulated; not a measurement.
{"title": "HF splitting its H–F bond, from starts over W and O, on bare monoclinic WO₃(001)", "sort": "an etchant's dissociation", "process": "chemical etching, by neutral molecules or atoms in a vacuum, with no ions, light or solvent", "equation": "the surface + HF(g) → F (on 1 W) + H (on 1 O)", "notation": "A star marks an atom that is bound to the rest of the solid, a dot a dangling bond, and (g) one molecule or atom in the gas.", "surface": "bare monoclinic WO₃(001).", "molecules": ["HF, hydrogen fluoride"], "series": [{"series": "A molecule parts over two of the surface's atoms (the proton's relay: none; the surface: bare monoclinic WO₃(001); the atoms to which its halves are drawn: W and O)", "what_changes": "the etchant", "here": "HF"}, {"series": "A molecule parts over two of the surface's atoms (the etchant: HF; the proton's relay: none; the atoms to which its halves are drawn: a cation and O)", "what_changes": "the surface and its site", "here": "bare monoclinic WO₃(001); W and O"}], "method": {"slab": "The slab was cut from the bulk crystal, with 4 layers of octahedra, of which the lowest 2 are held. Half of the outer W keep their upright O. Its back is bare and relaxed. For this record DFT relaxed all but the 64 held atoms of the slab's 128 (W₃₂O₉₆), in a periodic cell of 10.42 by 10.42 Å at 90° (1.08 nm²) that is 27.5 Å high.", "dft": "Plane-wave PAW DFT, with a cutoff of 570 eV (around which the plane waves fade out), a 2×2 mesh of k-points shifted from Γ by 0.5 and 0.5 of a step, Gaussian smearing of 0.01 eV and a dipole correction. Each gas is one molecule in a box, at the same cutoff. Structures were converged on r²SCAN+rVV10's own forces, to 0.03 eV/Å unless a doubt says otherwise, by our optimiser, in which a learned potential only chooses the next point. Each energy is then a single point with a search for lower electronic states, magnetic ones included. The values in HSE06-D3(BJ), rev-vdW-DF2, RPBE and ωB97M-V are such single points on r²SCAN+rVV10's structures, and not those methods' own minima or saddles. RPBE has no dispersion term, so can put a state that dispersion binds, as it does a large adsorbed molecule, far too high.", "search": "Paths were searched with the potential PET-MAD (PET-MAD-S 1.6, learned from r²SCAN without spin), with D3(BJ) added. From 10 choices of reacting atoms it relaxed 144 poses with the bonds half made, tried to climb from 18 of them to saddles, and drove the bonds from 10 other starts, and found 20 paths, repeats included. The choices were of these sorts: over two atoms that aren't bonded; over two bonded atoms. 5 of the lowest paths were then tried in DFT. The record gives one that runs downhill from the gas if there is one, and otherwise the lowest, preferring those without side reactions. Each saddle has a negative curvature in DFT, and was followed down on both sides. A lower path, or another reaction altogether, may exist. Any barrier between the gas and the path's start wasn't searched for in DFT. Beside those counts, a second search from 40 new starts, with another learned potential, offered DFT two further paths. The path that is given came from it.", "zero_point_terms": "They are harmonic, from the vibrations of 10 atoms at and around the reacting bonds, with all the others held.", "warnings": "The optimiser's points go through the program's interface for dynamics, which can warn of a trajectory's energy whenever the search jumps to an unrelated structure. A real change of electronic state at a given structure shows against its single point, and is then listed as a doubt."}, "known_errors": ["This sort of step hasn't been checked against measurements. Where 17 saddles from the same search were set against experiments, mostly for small molecules on silicon and metals, r²SCAN+rVV10's energy from the gas was off by 0.38 eV on average (70% of their mean size), and too low in 16.", "In a random 44 steps with a whole barrier, a harder search from another seed moved that by a mean 0.04 eV (3%), and lowered no highest saddle by over 0.05 eV, but in two it found only a barrier 0.3 or 0.5 eV (5 or 48%) higher. Of eight with a partial or stray path, it lowered one by 1.05 eV (75% of those barriers' mean). Of 11 with no barrier, it gave a saddle in one. ", "Energies are electronic ones, extrapolated to no smearing, with no zero-point, thermal or entropy terms and no spin–orbit coupling. They hold for this slab and coverage, and the slab's size wasn't varied for this case."], "doubts": ["The crystal's relaxed lattice is up to 2.5% from the measured one (Acta Cryst. B 25, 1420), and the slab's W planes lie 3 to 4% further apart than in that relaxed crystal."], "reacting_bonds": {"mechanism_searched": "The molecule's F is drawn towards W, but may end elsewhere. Its H is drawn towards O, but may end elsewhere.", "site_and_mechanism": "over two atoms that aren't bonded", "bonds_to_break": ["F129–H130"], "pairs_that_the_search_drew_together": ["W107–F129", "O125–H130"]}, "outcome": "One saddle was found on the path. The path's end is barely a minimum, and would hardly last.", "values": [{"quantity": "barrier", "definition": "The energy of the saddle less that of the path's start.", "eV": {"r²SCAN+rVV10": 0.07, "HSE06-D3(BJ)": 0.25, "rev-vdW-DF2": 0.08, "RPBE": 0.23, "ωB97M-V": 0.17}, "agreement": "The slab's 4 methods with dispersion span 0.18 eV.", "zero_point_term_to_add_eV": {"r²SCAN+rVV10": -0.07}}, {"quantity": "saddle's energy from the gas", "definition": "The energy of the saddle less that of the reactants apart. It's negative where the saddle lies below the gas's level.", "eV": {"r²SCAN+rVV10": -0.79, "HSE06-D3(BJ)": -0.29, "rev-vdW-DF2": -0.61, "RPBE": 0.1, "ωB97M-V": -0.56}, "agreement": "The slab's 4 methods with dispersion agree on the sign, and span 0.50 eV, or 63% of r²SCAN+rVV10's value. RPBE, without dispersion, has the opposite sign to r²SCAN+rVV10.", "zero_point_term_to_add_eV": {"r²SCAN+rVV10": 0.01}}, {"quantity": "reverse barrier", "definition": "The energy of the saddle less that of the path's end.", "eV": {"r²SCAN+rVV10": 0.02, "HSE06-D3(BJ)": 0.01, "rev-vdW-DF2": 0.0, "RPBE": -0.03, "ωB97M-V": 0.04}, "agreement": "The slab's 4 methods with dispersion span 0.04 eV.", "zero_point_term_to_add_eV": {"r²SCAN+rVV10": -0.07}}, {"quantity": "largest rise", "definition": "Each method's own largest rise from one state to a later one, between the reactants and the products, among the states that it calculated. In r²SCAN+rVV10 it's from the path's start to the saddle.", "eV": {"r²SCAN+rVV10": 0.07, "HSE06-D3(BJ)": 0.25, "rev-vdW-DF2": 0.08, "RPBE": 0.26, "ωB97M-V": 0.17}, "agreement": "The slab's 4 methods with dispersion span 0.18 eV.", "zero_point_term_to_add_eV": {"r²SCAN+rVV10": -0.07}}, {"quantity": "adsorption energy", "definition": "The energy of the path's start less that of the reactants apart. It's negative where the gas binds, before it reacts. Only places near the reacting sites were searched.", "eV": {"r²SCAN+rVV10": -0.86, "HSE06-D3(BJ)": -0.55, "rev-vdW-DF2": -0.69, "RPBE": -0.13, "ωB97M-V": -0.73}, "agreement": "The slab's 4 methods with dispersion agree on the sign, and span 0.31 eV, or 36% of r²SCAN+rVV10's value. RPBE, without dispersion, has the same sign as r²SCAN+rVV10.", "zero_point_term_to_add_eV": {"r²SCAN+rVV10": 0.08}}, {"quantity": "reaction energy", "definition": "The energy of the path's end less that of the reactants apart. It's negative where the step releases energy. The product is the minimum in which this path ends, and may not be the lowest.", "eV": {"r²SCAN+rVV10": -0.8, "HSE06-D3(BJ)": -0.31, "rev-vdW-DF2": -0.62, "RPBE": 0.13, "ωB97M-V": -0.6}, "agreement": "The slab's 4 methods with dispersion agree on the sign, and span 0.49 eV, or 61% of r²SCAN+rVV10's value. RPBE, without dispersion, has the opposite sign to r²SCAN+rVV10.", "zero_point_term_to_add_eV": {"r²SCAN+rVV10": 0.08}}], "rate_constants": {"about": "log₁₀ of rates in s⁻¹ over one saddle at one site, by harmonic transition-state theory. Each takes its method's energies, and r²SCAN+rVV10's quantum vibrations of the atoms that the zero-point terms cover, with those under 50 cm⁻¹ raised to that. The spread is that of the methods with dispersion. It isn't the whole error, since tunnelling, other paths, anharmonic motion and the other atoms' entropy are left out. None is given where a barrier is too low for the theory, or from a molecule that the method binds by under 3kT. They haven't been checked against measurements, and aren't rates of growth or etching.", "tables": [{"of": "From the gas over the saddle. It's for a free site and an ideal gas at 1 Torr, and holds while adsorbed molecules mostly desorb again. None is given where they would mostly fill the site.", "rates": [{"celsius": 250, "log10_per_second": {"r²SCAN+rVV10": null, "HSE06-D3(BJ)": 4.7, "rev-vdW-DF2": null, "RPBE": 0.9, "ωB97M-V": null}}, {"celsius": 600, "log10_per_second": {"r²SCAN+rVV10": null, "HSE06-D3(BJ)": 3.5, "rev-vdW-DF2": null, "RPBE": 1.2, "ωB97M-V": null}}]}, {"of": "From the path's start over the saddle. The molecule can desorb instead, so this doesn't rank gases by how readily they react.", "rates": [{"celsius": 25, "log10_per_second": {"r²SCAN+rVV10": null, "HSE06-D3(BJ)": 9.2, "rev-vdW-DF2": null, "RPBE": null, "ωB97M-V": 10.6}}, {"celsius": 250, "log10_per_second": {"r²SCAN+rVV10": null, "HSE06-D3(BJ)": 10.6, "rev-vdW-DF2": null, "RPBE": null, "ωB97M-V": 11.4}}, {"celsius": 600, "log10_per_second": {"r²SCAN+rVV10": null, "HSE06-D3(BJ)": 11.3, "rev-vdW-DF2": null, "RPBE": null, "ωB97M-V": 11.8}}]}]}, "notes": ["A separate search over sites and conformers found no product of this equation alone that lies more than 0.05 eV below this path's.", "HSE06-D3(BJ)'s values are less sure, since the program warned of the surface before the step, the path's start, the saddle and the path's end (dispersion reference change).", "D3's coefficients for W switch near these structures, by a step of about 0.15 eV for each such atom, so HSE06-D3(BJ)'s values, and any that build on them, are less sure."], "states": {"about": "All of these are r²SCAN+rVV10's, unless a key names another method. An atom's number is its place in the cell, and a bonded neighbour is any atom within about 1.3 times the sum of the covalent radii, which at a saddle can be a mere contact. Energies count from the surface before the step, with any arriving gas far away. An imaginary wavenumber is from DFT's curvature along a direction that the optimiser's model gave, so its size is a lower limit. Stiff vibrations are the harmonic ones above 1300 cm⁻¹, of the atoms around the reacting bonds alone. A slab's gap and edges are those of the whole thin slab at its k-points, surface states and underside included, so they aren't the material's own. Those points omit Γ, so they can overstate even the slab's gap, and serve only to compare states. Where a molecule has no bound empty level, its LUMO is a state of its box. The dipole is the whole cell's, and is positive where its positive end is on top.", "in_order": [{"state": "the surface before the step", "is": "a minimum", "bonded_neighbours_Å": {"W107": "O95 1.73, O101 1.85, O121 1.87, O105 1.90, O123 1.92", "O125": "W118 1.69"}, "bader_charges_e": {"W107": 3.13, "O125": -0.79}, "gap_eV": {"r²SCAN+rVV10": 2.05, "HSE06-D3(BJ)": 2.95}, "band_edges_from_the_vacuum_eV": {"r²SCAN+rVV10": {"highest_filled": -8.37, "lowest_empty": -6.32}, "HSE06-D3(BJ)": {"highest_filled": -9.12, "lowest_empty": -6.17}}, "dipole_e_Å": -0.01}, {"state": "the arriving gas", "is": "a molecule of HF", "lengths_Å": {"F129–H130": 0.92}, "stiff_vibrations_per_cm": [4095], "bonded_neighbours_Å": {"F129": "H130 0.92", "H130": "F129 0.92"}, "bader_charges_e": {"F129": -0.72, "H130": 0.72}, "homo_lumo_gap_eV": {"r²SCAN+rVV10": 9.73, "HSE06-D3(BJ)": 10.74}}, {"state": "the path's start", "is": "a minimum", "energy_eV": -0.86, "lengths_Å": {"F129–H130": 0.99, "W107–F129": 2.33, "O125–H130": 1.52}, "stiff_vibrations_per_cm": [2779], "bonded_neighbours_Å": {"W107": "O95 1.74, O101 1.83, O121 1.88, O105 1.90, O123 1.96, F129 2.33", "O125": "W118 1.73", "F129": "H130 0.99, W107 2.33", "H130": "F129 0.99"}, "bader_charges_e": {"W107": 3.17, "O125": -0.92, "F129": -0.75, "H130": 0.74, "sum over the atoms from the gas": -0.01}, "gap_eV": {"r²SCAN+rVV10": 2.02, "HSE06-D3(BJ)": 2.92}, "dipole_e_Å": -0.01}, {"state": "the saddle", "is": "a saddle", "energy_eV": -0.79, "lengths_Å": {"F129–H130": 1.22, "W107–F129": 2.13, "O125–H130": 1.14}, "imaginary_wavenumber_per_cm": 284, "stiff_vibrations_per_cm": [1407], "bonded_neighbours_Å": {"W107": "O95 1.75, O101 1.84, O105 1.90, O121 1.90, O123 1.97, F129 2.13", "O125": "H130 1.14, W118 1.78", "F129": "H130 1.22, W107 2.13", "H130": "O125 1.14, F129 1.22"}, "bader_charges_e": {"W107": 3.2, "O125": -1.01, "F129": -0.73, "H130": 0.69, "sum over the atoms from the gas": -0.03}, "gap_eV": {"r²SCAN+rVV10": 2.0, "HSE06-D3(BJ)": 2.9}, "dipole_e_Å": -0.08}, {"state": "the path's end", "is": "a minimum", "energy_eV": -0.8, "lengths_Å": {"F129–H130": 1.48, "W107–F129": 2.03, "O125–H130": 1.02}, "stiff_vibrations_per_cm": [2664], "bonded_neighbours_Å": {"W107": "O95 1.77, O101 1.85, O121 1.90, O105 1.91, O123 1.97, F129 2.03", "O125": "H130 1.02, W118 1.81", "F129": "W107 2.03", "H130": "O125 1.02"}, "bader_charges_e": {"W107": 3.23, "O125": -1.07, "F129": -0.72, "H130": 0.69, "sum over the atoms from the gas": -0.03}, "gap_eV": {"r²SCAN+rVV10": 2.01, "HSE06-D3(BJ)": 2.9}, "dipole_e_Å": -0.09}]}, "structures": {"about": "Positions in Å of the reacting groups and the atoms that hold them, with the vacuum along +z. The minima and saddles are r²SCAN+rVV10's. The slab is periodic in its plane, so two bonded atoms may be printed a cell apart.", "the path's start": "O95 9.01 6.06 17.75; O101 10.86 7.33 19.30; O105 10.62 4.69 19.59; W107 9.44 6.18 19.43; W118 12.09 8.71 20.04; O121 8.28 7.55 19.97; O123 8.10 4.96 20.16; O125 11.84 8.14 21.65; F129 10.07 6.38 21.67; H130 10.78 7.06 21.79", "the saddle": "O95 9.05 6.04 17.74; O101 10.89 7.34 19.18; O105 10.64 4.66 19.53; W107 9.50 6.17 19.43; W118 12.05 8.75 19.94; O121 8.30 7.56 19.92; O123 8.11 4.96 20.14; O125 11.78 8.04 21.55; F129 10.11 6.39 21.46; H130 10.98 7.22 21.63", "the path's end": "O95 9.08 6.05 17.74; O101 10.92 7.32 19.19; O105 10.64 4.62 19.51; W107 9.51 6.16 19.46; W118 12.03 8.76 19.91; O121 8.31 7.58 19.90; O123 8.09 4.96 20.11; O125 11.82 8.06 21.56; F129 10.06 6.33 21.40; H130 11.13 7.32 21.69"}, "run_times": ["search for the step's paths with the learned potential PET-MAD and D3(BJ) (130 atoms): 2,828 s on 16 vCPUs (AMD EPYC).", "starts for a second search with the learned potential PET-MAD and D3(BJ) (130 atoms): 707 s on 8 vCPUs (AMD EPYC).", "searches for saddles and their ends with a learned potential, and not DFT (130 atoms): 37 s on one shared H100.", "single points on a second search's paths with the learned potential PET-MAD and D3(BJ) (130 atoms): 198 s on 4 vCPUs (Intel Xeon).", "r²SCAN+rVV10 relaxation, with the learned potential PET-MAD choosing the steps, 7 runs (128 to 130 atoms): 141 to 1,395 s each on 16 vCPUs (AMD EPYC, Intel Xeon).", "r²SCAN+rVV10 single point, with a search for lower electronic states, 10 runs (128 to 130 atoms): 301 to 632 s each on 16 vCPUs (AMD EPYC 9755, Intel Xeon, Intel Xeon 6975P-C).", "r²SCAN+rVV10 relaxation of a molecule in the DFT code, with the learned potential PET-MAD choosing the steps (2 atoms): 11 s on 8 vCPUs (AMD EPYC).", "r²SCAN+rVV10 single point of a molecule in the DFT code, with a search for lower electronic states (2 atoms): 17 s on 8 vCPUs (AMD EPYC).", "r²SCAN+rVV10 search for saddles and their ends in the DFT code, with the learned potential PET-MAD choosing the steps (130 atoms): 3,367 s on 16 vCPUs (AMD EPYC).", "search for the lowest product with the learned potential PET-MAD and D3(BJ) (130 atoms): 517 s on 16 vCPUs (AMD EPYC).", "rev-vdW-DF2 single point of a molecule in the DFT code, with a search for lower electronic states (2 atoms): 9 s on 8 vCPUs (AMD EPYC).", "RPBE single point of a molecule in the DFT code, with a search for lower electronic states (2 atoms): 6 s on 8 vCPUs (AMD EPYC).", "HSE06-D3(BJ) single point of a molecule in the DFT code, with a search for lower electronic states (2 atoms): 12 s on 8 vCPUs (AMD EPYC).", "ωB97M-V single point of a molecule in the DFT code, with a search for lower electronic states (2 atoms): 30 s on 8 vCPUs (AMD EPYC).", "rev-vdW-DF2 single point, with a search for lower electronic states (128 atoms): 314 s on 16 vCPUs (Intel Xeon).", "RPBE single point, with a search for lower electronic states (128 atoms): 345 s on 16 vCPUs (Intel Xeon).", "HSE06-D3(BJ) single point, with a search for lower electronic states (128 atoms): 32 s on one H100.", "ωB97M-V single point, with a search for lower electronic states (128 atoms): 86 s on one H100.", "rev-vdW-DF2 single points on 3 structures in the DFT code, with a search for lower electronic states (130 atoms): 443 s on 16 vCPUs (AMD EPYC).", "RPBE single points on 3 structures in the DFT code, with a search for lower electronic states (130 atoms): 569 s on 16 vCPUs (Intel Xeon).", "HSE06-D3(BJ) single points on 3 structures in the DFT code, with a search for lower electronic states (130 atoms): 131 s on one H100.", "ωB97M-V single points on 3 structures in the DFT code, with a search for lower electronic states (130 atoms): 276 s on one H100.", "r²SCAN+rVV10 force constants by finite differences in the DFT code, 4 runs (128 to 130 atoms): 1,206 to 1,923 s each on 16 vCPUs (AMD EPYC, Intel Xeon, Intel Xeon 6975P-C).", "r²SCAN+rVV10 force constants by finite differences in the DFT code (2 atoms): 25 s on 8 vCPUs (AMD EPYC)."]}